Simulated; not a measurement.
{"step": "CH3CH(CH3)NC(CH3)NC(CH3)CH3* → CH3CH(CH3)NC(CH3)NC(CH2)CH3* + H*", "face": "CoSi(100)", "about": "Part of a network of reactions for the thermal atomic layer deposition of CoSi on itself. The slab was cut from the crystal at rev-vdW-DF2's lattice (a = 4.419 Å), and is 7.5 Å thick, with its lowest 50% of atoms held and Co and Si outermost. In rev-vdW-DF2 it had the lowest surface energy, by only 1 to 3%, of 29 endings of 6 low-index faces that aren't polar, each in its smallest cell, at chemical potentials midway between those of the film's equilibria with its two neighbouring solids. In rev-vdW-DF2's tests of this slab with Cl, CO and an adatom, a finer k-mesh than the energies' moved an energy of adsorption by up to 0.008 eV (0.5%), a wider cell (where the site was the same) by 0.005 eV (0.3%), and more held layers by 0.01 eV (0.7%), where the percentages are of those energies' mean size. The clean slab has no moment in rev-vdW-DF2, but r²SCAN+rVV10 has a magnetic state that is 20 meV an atom lower, which isn't used.", "method": "Plane-wave PAW DFT in our DFT code. rev-vdW-DF2 made the structures and vibrations, from starts that learned potentials proposed, and r²SCAN+rVV10, optB88-vdW and RPBE are single points on those structures. optB88-vdW is close kin to rev-vdW-DF2, so their agreement shows little, and RPBE has no dispersion, so it binds large fragments too weakly. A star marks what is adsorbed. Each fragment is alone in its cell on a clean face, where a film that grows is crowded and rough. Energies are electronic, with no zero-point energy unless they say so. The slab is Co64Si64, with its lowest 64 atoms held, in a cell of 1.56 nm² by 25 Å, with a dipole correction. Its k-mesh is 2×2 shifted for structures and 2×2 shifted for energies, which are extrapolated from a Gaussian smearing of 0.2 eV. Each energy had a search for lower electronic states. rev-vdW-DF2's also tested for a magnet, and the other methods have spin only where it found one. Wavenumbers are with the slab held still, so by the reduced mass the stretch of a bond to one of its atoms is too low, by up to about half where that atom is much the lighter. Reactants and products are each at their lowest found, and apart, from runs that aren't among those timed here. Free molecules and solids were relaxed in rev-vdW-DF2 too, in cells and meshes of their own, and each method has one cutoff for them and the slab. Atoms count as bonded within 1.22 times the sum of their covalent radii plus 0.1 Å, and hollows of different stacking aren't told apart.", "search": "The learned potential PET-MAD began 18 scans and 40 guesses with the bonds half made, and refined the lowest, which it also tried at 24 other places. Another learned potential climbed from 32 copies of the lowest tops. DFT tried 4 of the lowest paths, and a lower one may exist. Moves between sites and conformers are taken to be faster than the step. One calculator jumped between all these structures, which is the likely cause of any warning on its trajectory's energy.", "known_errors": ["Against 15 barriers of small molecules on Ru, Rh, Ir and NiAl, derived from measurements (three are those of functionals that match molecular beams, one of them RPBE), the mean absolute error was 0.41 eV (46% of the mean size) in rev-vdW-DF2, 0.50 (55%) in r²SCAN+rVV10, 0.35 (39%) in optB88-vdW and 0.16 (18%) in RPBE. On average rev-vdW-DF2 put the 7 from the gas 0.56 eV (77%) too low, the 5 splittings on the surface 0.29 eV (31%) too low and the 3 recombinations 0.28 eV (22%) too high. In rev-vdW-DF2, 29 differences between them of over 0.2 eV (0.87 on average) were 58% off, and 86% had the right sign. So rev-vdW-DF2 missed our pass mark (0.2 eV and 25%, with differences under 50% off and 85% right in sign). RPBE met it. Trends between faces are barely tested. No measured case had a halogen, a precursor or a large ligand, or was on Mo or a silicide.", "A random 162 steps were searched again on PET-MAD alone, about three times as hard and from another seed. In rev-vdW-DF2 its top was over 0.1 eV lower (about 14% of a typical barrier) in 24, and that much higher in 11. Only 10 of the lower ones were converged saddles that lead to the products, and those were at most 0.5 eV lower.", "As a test of the program alone, VASP made r²SCAN+rVV10 single points on the same structures for 1099 steps of smaller fragments without spin. Its barriers differed from our DFT code's by a mean 0.004 eV (0.6% of their mean size), and by at most 0.03."], "outcome": "The top is a saddle that was converged on DFT's forces, with a negative curvature along its mode. DFT relaxations from its two sides gave the structures before and after it. Those could stop at 0.05 eV/Å, so either may be a shelf and no true minimum.", "top_above_the_reactants_eV": {"rev-vdW-DF2": 0.28, "r²SCAN+rVV10": 0.27, "optB88-vdW": 0.39, "RPBE": 0.28, "range": "0.12 eV, 39% of their mean size (0.12 eV without RPBE)"}, "top_above_the_free_molecule_eV": {"rev-vdW-DF2": -2.43, "r²SCAN+rVV10": -2.75, "optB88-vdW": -2.37, "RPBE": -0.33, "range": "2.42 eV, 123% of their mean size (0.38 eV without RPBE)", "signs": "agree"}, "reaction_energy_eV": {"rev-vdW-DF2": -0.32, "r²SCAN+rVV10": -0.38, "optB88-vdW": -0.28, "RPBE": -0.32, "range": "0.10 eV, 31% of their mean size (0.10 eV without RPBE)", "signs": "agree"}, "rates": {"about": "By transition-state theory, at kT/h over the highest in free energy of the top and the two sides, with no tunnelling, diffusion or count of equivalent paths. Where two fragments meet, a constant is per site, and is to be multiplied by both coverages. The adsorbate's atoms vibrate harmonically on a rigid slab, with imaginary modes and those under 50 cm⁻¹ raised to that, which understates the entropy of what is loosely bound.", "°C": [200, 300, 400], "forward": {"rev-vdW-DF2_zero_point_change_to_the_top_eV": -0.11, "rev-vdW-DF2_prefactor_over_the_top_at_300_°C_per_s": "9.9e+12", "log10_rate_constant_per_s": {"rev-vdW-DF2": [11.0, 11.4, 11.7], "r²SCAN+rVV10": [11.2, 11.6, 11.9], "optB88-vdW": [9.9, 10.5, 10.9], "RPBE": [11.1, 11.4, 11.7], "range": [1.3, 1.1, 1.0], "range_without_RPBE": [1.3, 1.1, 1.0]}}, "backward": {"rev-vdW-DF2_zero_point_change_to_the_top_eV": -0.01, "rev-vdW-DF2_prefactor_over_the_top_at_300_°C_per_s": "7.3e+12", "log10_rate_constant_per_s": {"rev-vdW-DF2": [6.5, 7.7, 8.5], "r²SCAN+rVV10": [6.1, 7.3, 8.2], "optB88-vdW": [5.9, 7.1, 8.0], "RPBE": [6.5, 7.7, 8.5], "range": [0.6, 0.6, 0.5], "range_without_RPBE": [0.6, 0.6, 0.5]}}, "from_the_gas": {"about": "Of an ideal gas that is trapped at every collision, and then either leaves or takes this step, on 15 sites a nm².", "collisions_per_site_and_s_at_10_Pa": [6800.0, 6200.0, 5700.0], "log10_chance_per_collision": {"rev-vdW-DF2": [0.0, 0.0, 0.0], "r²SCAN+rVV10": [0.0, 0.0, 0.0], "optB88-vdW": [0.0, 0.0, 0.0], "RPBE": [-4.1, -4.7, -5.2], "range": [4.1, 4.7, 5.2], "range_without_RPBE": [0.0, 0.0, 0.0]}}}, "in_rev-vdW-DF2": {"apart": {"CH3CH(CH3)NC(CH3)NC(CH3)CH3*": "C to 1 Si; N to 1 Co; N to 1 Si; H to 1 Co", "CH3CH(CH3)NC(CH3)NC(CH2)CH3*": "C to 1 Co (×2); N to 1 Si; N to 1 Co", "H*": "H to 1 Co and 1 Si"}, "along_the_path": {"before": {"eV_against_the_top_on_the_structures_mesh": -0.17, "parting_C1–H2_Å": 1.18, "bonded": "C to 1 Co (×2); H to 1 Co; N to 1 Si; N to 1 Co"}, "top": {"eV_against_the_top_on_the_structures_mesh": 0.0, "parting_C1–H2_Å": 1.54, "bonded": "C to 1 Co (×2); H to 1 Co; N to 1 Si; N to 1 Co"}, "after": {"eV_against_the_top_on_the_structures_mesh": -0.28, "parting_C1–H2_Å": 2.21, "bonded": "C to 1 Co (×2); H to 2 Co; N to 1 Si; N to 1 Co"}}, "at_the_top": {"bonds_to_the_slab_Å": {"C1–Co(s)": [2.08], "H2–Co(s)": [1.54], "C5–Co(s)": [2.09], "N10–Si(s)": [1.79], "N16–Co(s)": [1.97]}, "own_bonds_Å": {"C1–C5": 1.44, "C5–C6": 1.51, "C5–N10": 1.46, "N10–C11": 1.36, "C11–C12": 1.51, "C11–N16": 1.32, "N16–C17": 1.49, "C17–C19": 1.53, "C17–C23": 1.53}, "bader_charge_e": -0.86, "bader_charges_e": {"C1": -0.11, "C5": 0.21, "C6": 0.03, "N10": -1.42, "C11": 1.0, "C12": 0.03, "N16": -1.09, "C17": 0.33, "C19": 0.02, "C23": 0.02}, "work_function_eV": {"clean": 4.79, "with_it": 3.9}, "d_band_centre_of_the_bonded_atoms_when_clean_eV": -1.05, "largest_move_of_a_slab_atom_Å": 0.28, "wavenumbers_cm-1": "841i 47 72 90 109 125 156 181 189 201 218 223 238 245 260 317 341 376 386 423 432 459 484 499 581 589 713 781 836 873 890 900 930 950 987 1002 1008 1019 1058 1074 1112 1125 1155 1211 1289 1320 1335 1344 1352 1357 1359 1367 1404 1416 1420 1428 1433 1434 1441 1451 1456 1500 1794 2892 2933 2935 2937 2940 2968 2984 2995 3000 3009 3011 3026 3038 3063 3069", "structure_Å": "C1 0.00 0.00 2.15; H2 0.93 -0.26 0.95; H3 0.66 -0.63 2.77; H4 0.18 1.07 2.26; C5 -1.36 -0.45 2.01; C6 -1.83 -1.73 2.66; H7 -2.18 -1.52 3.69; H8 -1.03 -2.48 2.71; H9 -2.68 -2.17 2.12; N10 -2.41 0.54 1.81; C11 -2.62 1.65 2.57; C12 -2.13 1.61 4.00; H13 -2.87 2.03 4.69; H14 -1.92 0.57 4.30; H15 -1.20 2.18 4.10; N16 -3.22 2.68 2.00; C17 -3.61 3.90 2.76; H18 -3.91 4.60 1.96; C19 -2.47 4.61 3.49; H20 -2.22 4.17 4.47; H21 -2.76 5.66 3.66; H22 -1.56 4.62 2.87; C23 -4.85 3.66 3.62; H24 -5.66 3.22 3.01; H25 -4.66 3.00 4.47; H26 -5.22 4.62 4.01; Co(s) -0.37 -0.51 0.17; Si(s) -2.66 0.62 0.04; Co(s) -3.62 2.72 0.07"}}, "notes": ["Whatever has over nine atoms other than H is in a wider cell than the rest. Each energy is taken against its own cell's clean slab.", "No barrier was sought between the gas and its adsorbed state."], "run_times": ["a search for a fragment's poses with the learned potential PET-MAD (154 atoms): 1,346 s on 16 vCPUs (AMD EPYC).", "a search for a step's saddles with the learned potential PET-MAD (154 atoms): 2,677 s on 16 vCPUs (AMD EPYC).", "rev-vdW-DF2 search for a saddle and its ends in our DFT code, with the learned potential PET-MAD choosing the steps, 2 runs (154 atoms): 639 to 1,402 s each on 16 vCPUs (AMD EPYC, Intel Xeon).", "rev-vdW-DF2 relaxation of a slab in our DFT code (128 atoms): 64 s on 16 vCPUs (AMD EPYC).", "rev-vdW-DF2 single point on a slab in our DFT code, with a search for lower electronic states, 3 runs (128 to 154 atoms): 55 to 1,913 s each on 16 vCPUs (AMD EPYC, Intel Xeon).", "r²SCAN+rVV10 single point on a slab in our DFT code, with a search for lower electronic states, 2 runs (128 to 154 atoms): 196 to 317 s each on 16 vCPUs (AMD EPYC, Intel Xeon).", "optB88-vdW single point on a slab in our DFT code, with a search for lower electronic states, 2 runs (128 to 154 atoms): 57 to 63 s each on 16 vCPUs (AMD EPYC).", "RPBE single point on a slab in our DFT code, with a search for lower electronic states, 2 runs (128 to 154 atoms): 44 to 71 s each on 16 vCPUs (AMD EPYC, Intel Xeon).", "searches for saddles and their ends with a learned potential, and not DFT (154 atoms): 19 s on one shared H100.", "rev-vdW-DF2 force constants of an adsorbate by finite differences in our DFT code, 5 runs (154 atoms): 1,005 to 2,397 s each on 16 vCPUs (AMD EPYC, Intel Xeon)."]}